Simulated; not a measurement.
{"formula": "CoSbAs", "space_group": "P2_1/c", "property": "relaxed structure and formation energy", "method": {"name": "r²SCAN", "program": "dft", "known_error": "On compounds other than oxides and halides in our tests, it missed measured formation enthalpies by 0.06 eV per atom and volumes by 1.6% on average. Its competing phases and elements may have used any of our builds. Put on one zero, their energies agreed within 0.13 meV per atom in nine of ten, but about one magnetic run in fifty ended in another state."}, "notes": ["A learned potential took the relaxation's first steps, and DFT finished it. No distortion of lower symmetry was looked for, except any that an order of spins or orbitals brings, so the crystal may be unstable against one.", "The values with spin–orbit coupling rest on a further run, with no atom moved. All the others leave it out.", "The hull is built from a list of measured and predicted phases of these elements, in the same method. Most of those were relaxed by a learned potential and then loosely by DFT, which in a few left the potential's cell as it was.", "In our tests the cohesive energies of 22 transition metals missed by 0.4 eV per atom on average, and a compound carries its elements' errors in proportion.", "Our list of phases has no other structure of this formula, so none was compared.", "r²SCAN puts the magnetic metals Cr, Fe and Co too low in energy beside many of their compounds, so one that has been made can seem unstable, most of all where that element is among its competing phases. In our tests, the formation energies of CoSb, Co₂P, Zr₂Co, HfCo₂, FeGe, FeSi and Cr₃Si lay about 0.1 to 0.2 eV per atom above measured ones, but those of Pt's alloys with Cr or Fe (CrPt₃, FePt, FePt₃ and Fe₃Pt) lay about as far below."], "caution": "Some of these results are doubtful; see the notes after them.", "structure": {"cell": {"a": 6.181, "b": 6.107, "c": 6.209, "beta": 115.89}, "sites": [["Co", "4e", 0.2122, 0.01, 0.207], ["Sb", "4e", 0.3471, 0.6322, 0.1348], ["As", "4e", 0.1482, 0.1418, 0.8326]], "relaxed_in": "r²SCAN", "before_relaxation": {"source": "a calculated one, made by putting other elements into a structure from the Materials Project or the Crystallography Open Database and relaxing it with the learned potential PET-OMat", "space_group": "P2_1/c", "cell": {"a": 6.233, "b": 6.137, "c": 6.258, "beta": 115.9}, "sites": [["Co", "4e", 0.2121, 0.0099, 0.2052], ["Sb", "4e", 0.348, 0.6327, 0.134], ["As", "4e", 0.1479, 0.144, 0.8324]]}}, "values": {"formation_energy_eV_per_atom": -0.212, "energy_above_hull_meV_per_atom": 0, "cohesive_energy_eV_per_atom": 3.59, "band_gap_eV": 0.13, "gap_is_direct": false, "least_direct_gap_eV": 0.56, "density_g_per_cm3": 8.05, "volume_Å3_per_atom": 17.57, "magnetic_order": "none", "formation_energy_with_spin_orbit_eV_per_atom": -0.211, "band_gap_with_spin_orbit_eV": 0.14, "least_direct_gap_with_spin_orbit_eV": 0.56, "dimensions_of_bonding": 3, "is_polar": false, "nearest_neighbours_Å": {"Co–As": 2.32, "Co–Sb": 2.56}, "neighbours": {"Co": "3 As (1 at 2.32, 1 at 2.33 and 1 at 2.36 Å), 3 Sb (2 at 2.56 and 1 at 2.57 Å) and 1 Co at 2.76 Å", "Sb": "3 Co (2 at 2.56 and 1 at 2.57 Å) and 2 As at 2.67 and 3.17 Å [2 more As at 3.34 to 3.41 Å]", "As": "3 Co (1 at 2.32, 1 at 2.33 and 1 at 2.36 Å) and 2 Sb at 2.67 and 3.17 Å"}, "shortest_distances_of_other_pairs_Å": {"Sb–Sb": 3.42}, "lowest_mixture_of_other_formulas": [{"formula": "CoAs2", "space_group": "P2_1/c", "share_of_atoms": 0.5, "formation_energy_eV_per_atom": -0.277, "structure_is_from": "the Materials Project"}, {"formula": "CoSb3", "space_group": "Im-3", "share_of_atoms": 0.444, "formation_energy_eV_per_atom": -0.142, "structure_is_from": "the Materials Project"}, {"formula": "Co", "share_of_atoms": 0.056}], "energy_above_that_mixture_meV_per_atom": -11}, "notes_on_the_results": {"notes": ["With a gap as narrow as this crystal's, r²SCAN can put the wrong valley lowest, as it does in Ge.", "Through its 3 As, Co shares an edge with 1 Co, and corners with 4 Co (Co–As–Co 128 to 132°). That count leaves out Sb.", "The formation energy is relative to ferromagnetic fcc Co (lower in r²SCAN than its usual form), rhombohedral Sb and black As (not its usual form).", "The relaxed crystal is itself among the listed phases, one built by analogy with a form of RhSbAs.", "No moments survive from a start with parallel spins.", "The band gap is indirect, from a point near k = (0.42, 0, −0.3) to the zone-boundary point k = (0.5, 0, 0). The least direct gap lies at a point near k = (0.43, 0, 0.16). Here k is in the reciprocal axes of the conventional cell.", "In r²SCAN, a gap as narrow as this crystal's is often half the real one, or less."]}, "run_times": {"relaxation_and_ground_state": ["The learned potential PET-OMat, first guess at the structure, which DFT may not use (12 atoms): 9 s on 4 vCPUs (AMD EPYC).", "r²SCAN single point, 6 runs (12 atoms): from 9 s (60 k-points) to 35 s (6×6×6 k-mesh) on 4 vCPUs (AMD EPYC), summing to 2.1 min.", "r²SCAN relaxation (12 atoms, 96 k-points, 7 steps): 16 s on 16 vCPUs (AMD EPYC).", "r²SCAN single point with band energies, 2 runs (12 atoms, 5×5×5 k-mesh): 9 s (bands at 60 k-points) and 16 s (bands at 193 k-points) on 16 vCPUs (AMD EPYC).", "r²SCAN single point with band energies, 3 runs (12 atoms, 5×5×5 k-mesh): from 16 s to 21 s (both of those: bands at 10 k-points) on 4 vCPUs (AMD EPYC), summing to 56 s.", "r²SCAN+SOC single point with band energies (12 atoms, 60 k-points, bands at 14 k-points): 16 s on 16 vCPUs (AMD EPYC).", "Together these used 28 vCPU-minutes."]}}